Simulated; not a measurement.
{"formula": "TiNb3O6", "space_group": "R-3", "property": "relaxed structure and formation energy", "method": {"name": "r²SCAN", "program": "dft", "known_error": "On oxides and halides in our tests, it missed measured formation enthalpies by 0.07 eV per atom and volumes by 1% on average. Its competing phases and elements may have used one too. Put on one zero, their energies agreed within 0.13 meV per atom in nine of ten, but about one magnetic run in fifty ended in another state."}, "notes": ["A learned potential took the relaxation's first steps, and DFT finished it. No distortion of lower symmetry was looked for, except any that an order of spins or orbitals brings, so the crystal may be unstable against one.", "The hull is built from a list of measured and predicted phases of these elements, in the same method. Most of those were relaxed by a learned potential and then loosely by DFT, which in a few left the potential's cell as it was.", "In our tests the cohesive energies of 22 transition metals missed by 0.4 eV per atom on average, and a compound carries its elements' errors in proportion.", "A label such as O1 counts that element's sites, in the structure's order.", "The formation energy is relative to ω-Ti (lower in r²SCAN than its usual form), bcc Nb and O₂ molecules.", "Our list of phases has no other structure of this formula, so none was compared."], "structure": {"cell": {"a": 7.924, "c": 14.418}, "sites": [["Ti", "6c", 0, 0, 0.2264], ["Nb", "18f", 0.0215, 0.2172, 0.4222], ["O", "18f", 0.0273, 0.2068, 0.6731], ["O", "18f", 0.0759, 0.237, 0.1664]], "relaxed_in": "r²SCAN", "before_relaxation": {"source": "a calculated one from the Materials Project", "space_group": "R-3", "cell": {"a": 7.972, "c": 14.518}, "sites": [["Ti", "6c", 0, 0, 0.2269], ["Nb", "18f", 0.0219, 0.2176, 0.4224], ["O", "18f", 0.0278, 0.2062, 0.6736], ["O", "18f", 0.074, 0.2357, 0.1668]]}}, "values": {"formation_energy_eV_per_atom": -2.789, "energy_above_hull_meV_per_atom": 0, "cohesive_energy_eV_per_atom": 6.89, "band_gap_eV": 0.71, "gap_is_direct": false, "least_direct_gap_eV": 0.89, "density_g_per_cm3": 5.37, "volume_Å3_per_atom": 13.07, "magnetic_order": "none", "dimensions_of_bonding": 3, "is_polar": false, "nearest_neighbours_Å": {"Ti–O": 1.87, "Nb–O": 2.05}, "neighbours": {"Ti": "6 O (3 at 1.87 and 3 at 2.12 Å) [TiO₆ octahedron, uneven bonds, angles 78 to 100°]", "Nb": "5 O at 2.05 to 2.21 Å and 4 Nb (2 at 2.78 and 2 at 2.84 Å) [distorted NbO₅ square pyramid]", "O1": "3 Nb (1 at 2.07, 1 at 2.14 and 1 at 2.21 Å) and 1 Ti at 2.12 Å", "O2": "1 Ti at 1.87 Å and 2 Nb at 2.05 and 2.11 Å"}, "shortest_distances_of_other_pairs_Å": {"Ti–Nb": 3.17}, "lowest_mixture_of_other_formulas": [{"formula": "Nb2O3", "space_group": "R-3", "share_of_atoms": 0.6, "formation_energy_eV_per_atom": -2.586, "structure_is_by_analogy": true}, {"formula": "Ti5O9", "space_group": "P-1", "share_of_atoms": 0.28, "formation_energy_eV_per_atom": -3.278}, {"formula": "NbO", "space_group": "Pm-3m", "share_of_atoms": 0.12, "formation_energy_eV_per_atom": -2.218, "structure_is_from": "the Materials Project"}], "energy_above_that_mixture_meV_per_atom": -53}, "notes_on_the_results": {"notes": ["The relaxed crystal is itself among the listed phases, one from the Materials Project, and the Materials Project or the COD lists a sample in its space group.", "No lower state came from starting with parallel or opposed spins.", "The band gap is indirect, from Γ to the zone-boundary point k = (0, 0.5, 1). The least direct gap lies at the zone-boundary point k = (0, 0, 1.5). Here k is in the reciprocal axes of the conventional cell.", "At its size, the gap in r²SCAN is typically 20 to 40% too narrow, by our tests, and can be under half the real one."]}, "run_times": {"relaxation_and_ground_state": ["r²SCAN single point, 2 runs (20 atoms, 50 k-points): 6 s (light settings) and 13 s (spin-polarised) on 4 vCPUs (AMD EPYC).", "r²SCAN single point, 3 runs (20 atoms): from 8 s (6×6×6 k-mesh) to 15 s (50 k-points, spin-polarised, light settings) on 16 vCPUs (AMD EPYC), summing to 32 s.", "r²SCAN relaxation (20 atoms, 80 k-points, 6 steps): 10 s on 16 vCPUs (AMD EPYC).", "r²SCAN single point with band energies, 2 runs (20 atoms, 80 k-points): 8 s (bands at 34 k-points) and 10 s (bands at 104 k-points) on 16 vCPUs (AMD EPYC).", "Together these used 17 vCPU-minutes."]}}